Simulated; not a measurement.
{"formula": "HfTi2Pd4Sb4", "space_group": "I-42m", "property": "refractive index and optical absorption", "method": {"name": "r²SCAN by independent particles, moved to HSE06's gap, without excitons, local fields, phonons or spin–orbit coupling", "program": "dft", "known_error": "In our tests on 54 crystals with direct gaps over 1.2 eV, it missed the refractive index measured below the gap by 3% on average, while Abbe numbers were about a quarter too high, and absorption near the edge was often only half the measured."}, "notes": ["If p, d or f levels of Sb form a band edge, spin–orbit coupling mixes them, which can brighten a weak or forbidden transition, though not one that parity forbids.", "The onsets share the error of HSE06's gap. In our tests on nine compounds of Pd, Pt or Ir without moments, none an oxide, fluoride or chloride, HSE06 missed the measured gap by 0.3 eV on average, either way."], "caution": "Some of these results are doubtful; see the notes after them.", "structure": {"cell": {"a": 6.233, "c": 12.271}, "sites": [["Hf", "2a", 0, 0, 0], ["Ti", "4d", 0, 0.5, 0.25], ["Pd", "8i", 0.2405, 0.2405, 0.1317], ["Sb", "4c", 0, 0.5, 0], ["Sb", "4e", 0, 0, 0.2608]], "relaxed_in": "r²SCAN", "starting_structure": "a calculated one from the Open Quantum Materials Database"}, "values": {"refractive_index_at_long_wavelengths": 4.16, "electronic_permittivity": 17.3, "refractive_index_at_589_nm": 5.22, "refractive_index_at_589_nm_by_polarisation": {"across c": 5.46, "along c": 4.71}, "birefringence_at_long_wavelengths": 0.0, "birefringence_at_589_nm": 0.754, "abbe_number": null, "onset_of_direct_absorption_at_1_per_μm_eV": 1.52, "onset_above_band_gap_eV": 0.55, "onset_of_direct_absorption_at_10_per_μm_eV": 1.73, "direct_absorption_at_589_nm_per_μm": 50, "efficiency_of_an_ideal_solar_cell_0.5_μm_thick_by_direct_absorption_percent": 17.9}, "ground_state": {"method": "r²SCAN", "program": "dft", "energy_above_hull_meV_per_atom": 5, "magnetic_order": "none"}, "notes_on_the_results": {"notes": ["Every transition is moved up by 0.40 eV, which makes the least direct gap 1.42 eV, as in HSE06. The band gap in HSE06 is 0.97 eV, and without phonons nothing is absorbed between the two.", "The transition across r²SCAN's least direct gap, at Γ, is weak: its Kane energy 2|p|²/m is 0.23 eV, as a mean over polarisations (0.35 across c and 0.00 along c). That is summed over the 2 transitions within about 0.03 eV of the lowest. The first transition at that point whose mean Kane energy is 1 eV or more lies 1.46 eV higher.", "The polarisations' onsets lie close together: their spread, from where one reaches 1 per μm to where all do, is 0.05 eV.", "Up to 8 eV, the mean ε₂, smoothed, has peaks of 27 at 2.3 eV and 12 at 5.3 eV.", "Light of 589 nm lies above the direct gap, so the index there is the real part of a complex one, which we haven't tested and which can change fast with the wavelength. The mean index doesn't rise from 656 nm to 486, where it is 6.02 and 3.81, so it has no Abbe number.", "Sunlight (AM1.5G) offers 49.9 mA/cm² above the band gap of 0.97 eV, of which a film 500 nm thick on a mirror, with no reflection at its front, absorbs 29.1 by direct transitions. With only the radiative loss of a perfect absorber with that gap, a film's efficiency would be 17.9%. With so indirect a gap a real film also absorbs with a phonon's help, as silicon does, and could be far more efficient.", "Spin–orbit coupling, which is left out, narrows the least direct gap by 0.06 eV, and may move the onsets by as much.", "The remaining notes are on the crystal's structure and ground state.", "Without spin–orbit coupling, a narrow gap in r²SCAN of a compound of Sb, Te, Hg or Tl can be too wide as well as too narrow."]}, "run_times": {"this_property": ["HSE06 single point with band energies (11 atoms, 75 k-points, bands at 7 k-points): 81 s on 16 vCPUs (AMD EPYC).", "r²SCAN single point with independent-particle optics, 2 runs (11 atoms, 147 k-points): 42 s (1 k-point for the optics, 52 empty bands) and 11 min (81 empty bands) on 4 vCPUs (AMD EPYC).", "Together these used 68 vCPU-minutes."]}}